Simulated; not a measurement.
{"series": "Ions by the loss of PH3 from B(PH3)X3, in the gas", "what_changes": "the ligand X", "about": "These values are gathered from the members' own records, and the series may have further members that aren't given here. A pair of members is compared in the methods that have both. The methods disagree on it if two put it in opposite orders, each by more than any stated margin, and it's otherwise too close to tell if one is within that margin. Signs are counted likewise. A percentage is null where the mean size is within the margin. Agreement between methods doesn't show that they're right.", "quantities": [{"quantity": "the threshold at 0 K of dissociative ionisation, in eV", "methods_and_checks": ["A threshold is the least energy that an electron has to bring for the parts at rest, with no barrier or resonance calculated, and a negative one means that the step gives out energy. Single points in PySCF, in a triple-zeta basis with diffuse functions (quadruple zeta for CCSD(T)), on ωB97X-D3(BJ) structures, with a shared spin–orbit shift and, unless the value is vertical, zero-point energy. A member may never have been made. Each ion has the lowest form that any start reached. Other isomers weren't searched for, and may lie lower. The check that follows covers only the members that are marked as within it. On 16 measured thresholds of dissociative ionisation (of halomethanes, three hydrides and three carbonyls), ωB97M-V is off by a mean of 0.25 eV (2.1%), which passes the limit of 3% that was set beforehand, as do its trends."], "members": [{"member": "e⁻ + BH3(PH3) → BH3⁺ + PH3 + 2 e⁻ (X = H)", "ωB97M-V": 12.77, "PBE0-D3(BJ)": 12.9, "r²SCAN-D4": 12.83, "B2GP-PLYP-D3(BJ)": 12.76, "CCSD(T)": 12.88}, {"member": "e⁻ + BMe3(PH3) → BMe3⁺ + PH3 + 2 e⁻ (X = Me)", "ωB97M-V": 9.77, "PBE0-D3(BJ)": 9.76, "r²SCAN-D4": 9.55, "B2GP-PLYP-D3(BJ)": 9.86, "CCSD(T)": 10.01}, {"member": "e⁻ + BCl3(PH3) → BCl3⁺ + PH3 + 2 e⁻ (X = Cl)", "ωB97M-V": 11.58, "PBE0-D3(BJ)": 11.57, "r²SCAN-D4": 11.37, "B2GP-PLYP-D3(BJ)": 11.67, "CCSD(T)": 11.75}], "agreement": {"margin": 0.05, "all methods": {"on_each_member's_sign": {"agree": 3, "disagree": 0}, "on_each_pair's_order": {"agree": 3, "disagree": 0}}, "PBE0-D3(BJ) against ωB97M-V": {"on_each_member's_sign": {"agree": 3, "disagree": 0}, "on_each_pair's_order": {"agree": 3, "disagree": 0}, "mean_difference": 0.0367, "mean_absolute_difference_as_percent_of_the_mean_size": 0.4, "mean_absolute_difference_in_changes_between_members_as_percent_of_their_mean_size": 4.7}, "r²SCAN-D4 against ωB97M-V": {"on_each_member's_sign": {"agree": 3, "disagree": 0}, "on_each_pair's_order": {"agree": 3, "disagree": 0}, "mean_difference": -0.123, "mean_absolute_difference_as_percent_of_the_mean_size": 1.4, "mean_absolute_difference_in_changes_between_members_as_percent_of_their_mean_size": 9.3}, "B2GP-PLYP-D3(BJ) against ωB97M-V": {"on_each_member's_sign": {"agree": 3, "disagree": 0}, "on_each_pair's_order": {"agree": 3, "disagree": 0}, "mean_difference": 0.0567, "mean_absolute_difference_as_percent_of_the_mean_size": 0.6, "mean_absolute_difference_in_changes_between_members_as_percent_of_their_mean_size": 3.3}, "CCSD(T) against ωB97M-V": {"on_each_member's_sign": {"agree": 3, "disagree": 0}, "on_each_pair's_order": {"agree": 3, "disagree": 0}, "mean_difference": 0.173, "mean_absolute_difference_as_percent_of_the_mean_size": 1.5, "mean_absolute_difference_in_changes_between_members_as_percent_of_their_mean_size": 4.3}}}]}